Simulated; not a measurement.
{"formula": "Zn2TeSe", "space_group": "P-4m2", "property": "point defect", "of": {"defect": "Te vacancy"}, "method": {"name": "HSE06 supercell at one k-point, with the atoms held where r²SCAN+rVV10 left them after a search in PBEsol, and corrected for its size", "program": "VASP 6.6.1, with our DFT code for the band gap and the permittivities, and pydefect 0.10.1 for the correction", "known_error": "Seven anion vacancies' levels were 0.5 eV from measured ones on average."}, "notes": ["Charges from +2 to −2 were calculated, in a supercell of 48 atoms whose images lie 11.0 Å apart. There, at one mean-value k-point, away from Γ, VASP relaxed 13 defect structures with PBEsol, and then, with r²SCAN+rVV10, the best at each charge that the defect held. A relaxation stops, often at its first step in the second functional, once it is predicted to gain under 4 meV more in the first or 8 meV in the second, and that gain is counted. One that runs out of steps may have up to 50 meV left. The size correction (after Kumagai and Oba) uses a static permittivity of 9.9 to 10.1 by axis.", "The remaining notes are on the crystal's structure and ground state.", "The gap in r²SCAN+rVV10 is typically 20 to 30% too narrow, by our tests.", "With spin–orbit coupling a gap in r²SCAN+rVV10 is usually too narrow, so it needn't be nearer the real one than the gap without."], "caution": "The crystal's structure or ground state is in some doubt; see the notes after the results.", "values": {"host_band_gap_eV": 1.99, "stable_charges": [2, 0, -2], "transition_levels": [{"charges": "+2/0", "above_valence_band_eV": 0.93, "below_conduction_band_eV": 1.06}, {"charges": "0/-2", "above_valence_band_eV": 1.66, "below_conduction_band_eV": 0.32}]}, "structure": {"cell": {"a": 4.152, "c": 5.847}, "sites": [["Zn", "2g", 0, 0.5, 0.2686], ["Te", "1a", 0, 0, 0], ["Se", "1c", 0.5, 0.5, 0.5]], "relaxed_in": "r²SCAN+rVV10", "starting_structure": "an ordered model of a disordered alloy, made by putting other elements into a structure from the Materials Project or the Crystallography Open Database and relaxing it with the learned potential PET-OMat"}, "ground_state": {"method": "r²SCAN+rVV10", "program": "our DFT code", "energy_above_hull_meV_per_atom": 25, "magnetic_order": "none"}, "repeats": [{"of": "the study of a defect in HSE06", "report": ["Our DFT code repeated one HSE06 run for each charge that counts, on the structure that was picked from VASP's runs, with its own PAW files. Counting from the valence-band top, it has (+2/0) at 0.92 eV (0.93 eV); (0/−2) at 1.65 eV (1.66 eV). VASP's values are in brackets. The gap, the step from the supercell's k-point to the true valence-band top and the permittivity weren't repeated. Our DFT code's orbitals weren't examined, so VASP's runs decide which states count."], "run_times": {"this_calculation": ["Our DFT code, HSE06 single point, 6 runs (1 k-point): from 58 s (47 atoms, charged cell) to 4.2 min (47 atoms, spin-polarised, charged cell) on 16 vCPUs, summing to 13 min.", "pydefect, finite-size charge corrections, 4 runs: 2 s each on 4 vCPUs (Intel Xeon), summing to 8 s.", "Our DFT code, r²SCAN+rVV10 single point with band energies (4 atoms, 245 k-points, bands at 26 k-points): 8 s on 4 vCPUs (AMD EPYC).", "Together these used 3.4 vCPU-hours."]}}], "notes_on_the_results": {"notes": ["VASP then ran HSE06 on five of the defect's structures and on the perfect cell, with the atoms held. Those are the states that were stable in r²SCAN or might become so, and the hybrid hasn't tested any other charge. The valence-band top is the perfect cell's highest level, moved by r²SCAN's step from its k-point to the true top, and the gap of 2.0 eV is HSE06's by our DFT code. These values leave out spin–orbit coupling, which narrows the ground state's gap by 0.23 eV.", "As the Fermi level rises through the gap, the defect's charge goes from +2 to 0, then −2. (+2/0) lies 0.93 eV above the valence-band top and 1.06 eV below the conduction-band bottom. It takes more than one electron at once (negative U), and there the charge +1 lies 0.44 eV higher. (0/−2) lies 1.66 eV above the valence-band top and 0.32 eV below the conduction-band bottom. It takes more than one electron at once (negative U), and there the charge −1 lies 0.21 eV higher.", "Counting from the valence-band top, the study from r²SCAN+rVV10's energies, in the same gap, has (+2/0) at 0.79 eV; (0/−2) at 1.50 eV.", "At a charge of +2, its 4 nearest Zn (at first 2.60 Å away) move about 0.5 Å outwards. At a charge of 0, its 4 nearest Zn (at first 2.60 Å away) move by up to 0.4 Å outwards and 0.7 Å inwards. At a charge of −2, its 4 nearest Zn (at first 2.60 Å away) move about 0.6 Å inwards.", "The remaining notes are on the crystal's structure and ground state.", "Another structure of this formula, one from Alexandria in space group I-42d, lies 11 meV per atom below the crystal."]}, "run_times": {"this_property": ["Our DFT code, r²SCAN single point, 2 runs (4 atoms): 8 s (96 k-points) and 14 s (392 k-points) on 4 vCPUs (Intel Xeon).", "Our DFT code, r²SCAN single point with band energies, 3 runs (4 atoms): from 7 s (96 k-points, bands at 3 k-points) to 19 s (96 k-points, bands at 78 k-points) on 4 vCPUs (Intel Xeon), summing to 35 s.", "Our DFT code, HSE06 single point with band energies (4 atoms, 108 k-points, bands at 1 k-point): 13 s on 16 vCPUs (AMD EPYC).", "Our DFT code, r²SCAN DFPT Γ-point phonons, permittivity and Born charges with their ground state (4 atoms, 150 k-points, 968-point k-mesh for the density and further k-points of its own for the field's response): 1.9 min on 4 vCPUs (Intel Xeon).", "pydefect, finite-size charge corrections, 18 runs: 2 to 4 s each on 4 vCPUs, summing to 46 s.", "Its runs, timed or not, include those on the perfect crystal, and the semilocal search for the defect's structures."]}}